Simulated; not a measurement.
{"material": "amorphous Sb₃₃As₂₉S₃₈", "nominal_atomic_percent": {"As": 29.0, "S": 38.0, "Sb": 33.0}, "how_its_cells_were_made": "A learned potential (a NEP) cooled 6 melts of about 100 atoms (starting temperature 1200 K) at 0.7 K/ps, under 0.3 GPa, and another, PET-MAD, annealed them. VASP, in r²SCAN+rVV10 without spin, then relaxed each glass's atoms and volume at 0 K. The melts were cooled under a load, which was chosen to bring six trial glasses near their measured densities. So fast a quench leaves more disorder than a real glass has, and the composition may really crystallise or unmix.", "cell": "Number 1 of 6. One cell's values scatter about the glass's.", "atoms_in_the_cell": {"As": 29, "S": 38, "Sb": 33}, "structure": {"method": "A learned potential's quench, last relaxed in r²SCAN+rVV10 by our DFT code.", "cubic_cell_side_angstrom": 14.12, "positions_angstrom": {"As": [[13.18, 11.85, 2.23], [6.5, 10.46, 7.57], [3.44, 0.33, 6.41], [2.36, 12.51, 11.56], [0.35, 13.69, 8.49], [3.78, 13.22, 8.54], [1.36, 10.76, 10.12], [12.31, 13.68, 0.85], [11.62, 9.01, 8.95], [12.11, 9.22, 6.53], [12.87, 5.13, 2.8], [10.94, 8.09, 1.51], [11.69, 7.08, 3.63], [1.86, 11.79, 7.89], [13.34, 11.83, 9.62], [8.97, 4.44, 2.73], [11.87, 2.07, 3.45], [12.78, 3.82, 4.91], [9.11, 2.56, 5.09], [2.19, 0.31, 10.03], [9.34, 12.95, 3.77], [4.38, 2.51, 6.97], [9.58, 6.08, 4.44], [7.98, 7.99, 2.63], [10.57, 4.36, 6.0], [7.83, 9.65, 12.9], [6.82, 13.51, 7.6], [4.74, 11.53, 0.27], [11.11, 3.73, 1.71]], "S": [[12.36, 5.08, 10.87], [1.92, 8.66, 13.61], [13.07, 8.4, 0.75], [2.09, 3.95, 4.21], [4.77, 2.64, 12.02], [11.45, 11.1, 12.97], [4.18, 6.37, 11.72], [9.59, 9.97, 8.9], [2.4, 9.54, 3.04], [8.26, 13.21, 0.24], [6.2, 13.12, 11.44], [7.59, 10.34, 5.56], [10.6, 7.83, 12.13], [6.18, 7.16, 9.21], [5.66, 5.01, 4.29], [4.62, 7.24, 1.39], [13.35, 2.62, 13.25], [0.65, 13.03, 12.93], [0.36, 6.53, 5.62], [11.19, 1.95, 8.24], [4.48, 9.55, 7.17], [3.61, 5.8, 7.21], [3.42, 2.03, 1.1], [2.69, 13.0, 2.88], [7.75, 1.95, 9.46], [5.94, 10.87, 2.09], [10.98, 6.91, 8.2], [12.35, 11.41, 5.98], [6.69, 0.86, 4.32], [0.31, 7.44, 9.15], [7.3, 4.58, 7.59], [6.77, 2.64, 1.23], [10.29, 2.37, 11.66], [1.95, 4.6, 13.93], [4.88, 10.28, 10.66], [1.68, 3.8, 10.51], [9.07, 13.25, 7.3], [7.57, 4.91, 11.55]], "Sb": [[7.01, 1.96, 6.71], [12.52, 13.03, 11.89], [13.96, 1.34, 2.03], [12.66, 2.63, 10.89], [2.18, 11.18, 1.21], [4.82, 3.85, 0.12], [2.13, 7.53, 1.58], [8.4, 8.64, 7.17], [1.74, 5.91, 11.84], [5.16, 9.29, 12.93], [5.41, 0.53, 1.14], [6.69, 1.11, 12.75], [5.52, 13.07, 5.25], [9.81, 0.49, 9.51], [5.42, 8.56, 3.24], [11.19, 11.02, 3.81], [4.37, 2.92, 4.29], [9.21, 3.94, 9.94], [13.0, 5.52, 8.54], [10.49, 6.12, 13.9], [5.52, 4.84, 10.17], [4.03, 8.34, 9.38], [5.96, 6.3, 6.54], [10.61, 0.39, 5.56], [9.89, 0.38, 1.71], [8.39, 10.25, 1.28], [0.6, 8.56, 6.94], [12.73, 9.0, 12.52], [0.47, 13.37, 3.93], [2.72, 6.17, 4.92], [7.8, 6.06, 0.82], [8.37, 12.16, 12.04], [1.67, 2.45, 12.65]]}}, "density": {"method": "The volume that VASP's r²SCAN+rVV10 gave after the learned potential's quench.", "known_error": "It was about 4% under the measured density in 32 chalcogenide glasses and films.", "g_per_cm3": 4.37}, "thermal_conductivity": {"method": "Calculated by the harmonic theory of Allen and Feldman, in r²SCAN+rVV10 without spin, by our plane-wave PAW DFT code. That relaxed the cell's atoms again at its volume, to 0.003 eV/Å, and found its force constants by perturbation theory, at 300 eV and Γ. They were interpolated to 4×4×4 wavevectors, with the long-ranged forces of the Born charges. A mode's diffusivity sums its couplings to the others by the heat flux, and we gave that sum's delta function a Gaussian's standard deviation of 0.48 meV, which is four spacings of the lower half of the modes. The modes have Bose–Einstein statistics, and the structure is frozen at every temperature. Anharmonicity, the long free paths of sound waves, any electrons' heat and a film's interfaces are left out.", "known_error": "It usually reads low, and it failed its check on changes. For about 35 chalcogenide glasses and films at room temperature, it gave a median of about 0.75 of the measured value, and 0.6 to 1.15 for eight in ten. Most bulk selenides read about 0.7, as did Ge₂Sb₂Te₅, the best-measured film, while one laboratory's films and two Te-rich glasses mostly read high. It followed the changes among bulk Ge–Ga–Se glasses, but among like tellurides it did worse than assuming none. Other temperatures are unchecked, and many such glasses soften or crystallise below 600 K.", "at_300_k_w_per_m_k": 0.151, "along_x_y_and_z_at_300_k_w_per_m_k": [0.162, 0.162, 0.128], "by_temperature_w_per_m_k": {"100 K": 0.131, "150 K": 0.141, "200 K": 0.146, "250 K": 0.149, "300 K": 0.151, "400 K": 0.152, "500 K": 0.153, "600 K": 0.154}}, "dielectric_response": {"method": "Perturbation theory in r²SCAN+rVV10 by our DFT code, on one shifted k-point, with the ions' part from the harmonic modes at Γ. One soft mode can dominate that part in a cell.", "known_error": "These weren't checked against measurements, and defect levels in a quenched cell's gap can inflate them. In 99 chalcogenide cells the electronic constant was a median 6% above that of a method in VASP, and the static one 9%. In this cell, the program warned that the k-points may be too few for this response.", "electronic_dielectric_constant": 10.1, "static_dielectric_constant": 20.4, "mean_born_charges_e": {"As": -0.01, "S": -2.13, "Sb": 2.46}}, "run_times": ["r²SCAN+rVV10 relaxation, perturbation theory with a field and Allen–Feldman sums in our DFT code (100 atoms): 804 s on 16 vCPUs (AMD EPYC)."]}